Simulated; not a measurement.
{"formula": "Zr7Rh2Pt2", "space_group": "Imm2", "property": "Bader charges", "method": {"name": "r²SCAN, with Bader's analysis of the density", "program": "our DFT code", "known_error": "In our tests on over 100 crystals, our DFT code's and VASP's mean charges of an element differed by 0.01 e in the median, and by about 0.3 e at most, in perchlorates, where our DFT code's match a calculation with all the electrons."}, "notes": ["Sites are numbered by element in the order of the structure's list, and are given only where an element's atoms differ by 0.05 e or more.", "A Bader charge is not an oxidation state: in a salt it's usually smaller, and in an alloy it also counts how the atoms share the space.", "Our own script averages the atoms' charges, and gives any maximum of the density on a bond between two like atoms of a non-metal or metalloid to those atoms.", "Electrons between the atoms, as in an electride, count as an atom's unless the density has a maximum there.", "The values leave out spin–orbit coupling."], "values": {"mean_charges_e": {"Zr": 1.3, "Rh": -2.33, "Pt": -2.23}, "charges_of_unlike_sites_e": {"Zr1": 1.04, "Zr2": 1.5, "Zr3": 1.2, "Zr4": 1.34, "Pt1": -2.19, "Pt2": -2.28}, "mean_basin_volumes_Å3": {"Zr": 16.5, "Rh": 27.1, "Pt": 28.4}}, "structure": {"cell": {"a": 3.443, "b": 14.273, "c": 9.228}, "sites": [["Zr", "2a", 0, 0, 0], ["Zr", "4d", 0, 0.1172, 0.3985], ["Zr", "4d", 0, 0.3125, 0.6206], ["Zr", "4d", 0, 0.3742, 0.257], ["Rh", "4d", 0, 0.2336, 0.9229], ["Pt", "2a", 0, 0, 0.6386], ["Pt", "2b", 0, 0.5, 0.7426]], "relaxed_in": "r²SCAN", "starting_structure": "a calculated one from the Alexandria database"}, "ground_state": {"method": "r²SCAN", "program": "our DFT code", "energy_above_hull_meV_per_atom": 77, "magnetic_order": "none"}, "run_times": {"this_property": ["Our DFT code, r²SCAN single point with Bader charges (11 atoms, 432 k-points): 19 s on 16 vCPUs (AMD EPYC)."]}}